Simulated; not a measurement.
{"material": "Cu(001) on Si₃N₄(0001) (α-silicon nitride structure)", "family": "metal films on covalent crystals", "design": {"metal": "Cu(001)", "substrate": "alpha-Si3N4(0001)"}, "interface": "Cu(001) on Si₃N₄(0001) (α-silicon nitride structure)", "metal_structure": "fcc", "model": "A clean film on a clean face, at 0 K. It is strained to a common cell with at least six of its atoms to a layer, and never to a smaller one or a multiple of that, even where the two lattices match, so it usually meets the face at many different sites. The work of adhesion is the work to part them, or twice the metal's surface energy if that is less. The contact angle follows from it by the Young–Dupré equation.", "method": "r²SCAN+rVV10 with PAW at 450 eV, in the DFT code. The learned potential PET-MAD searched for the face's reconstruction and the film's placing, and DFT relaxed the lowest that it found, with the ceramic's lower half held and the film's outer layers rigid. There is no dipole correction. Each material's crystal and surface energy, and an insulator's band edges, were calculated once beforehand, and aren't among this design's timed runs.", "check_against_measurements": {"summary": "This method failed its check. The work of adhesion was compared with published wetting, mostly read at second hand. Nearly all is of liquid drops, whose works were divided by 0.78, the median ratio of the liquids' measured tensions to the calculated surface energies. On 27 pairs, changes were 0.65 J/m² off, where 0.45 was allowed and predicting none gives 0.61, and the values were 0.7 J/m² too high on average, perhaps because the measured faces were oxidised. Changes of metal on one crystal were 0.44 off, against 0.70, and changes of crystal 0.92, against 0.36. The angle was not scored, and the height and the barrier are unchecked. Only six of the listed crystals were compared, and no film of Sb, Bi or a compound.", "properties": {}}, "known_limit": "The work to part is the strained film's, while the metal's surface energy is the unstrained one. The contact angle, the cap on the work of adhesion and any interface energy therefore mix the two, and may be biased where the strain changes the film's area by over 5%, as it does in this cell. The size of that bias wasn't calculated.", "work_of_adhesion_J_per_m2": 1.84, "work_to_part_J_per_m2": 1.84, "work_to_part_before_sides_relax_J_per_m2": 3.21, "work_to_part_by_PET_MAD_J_per_m2": 1.46, "given_back_as_sides_relax_J_per_m2": {"film": 0.19, "ceramic": 1.18}, "contact_angle_degrees": 95, "metal_surface_energy_J_per_m2": 2.02, "ceramic_surface_energy_mean_of_both_faces_J_per_m2": 2.71, "first_layer_above_highest_ceramic_atom_angstrom": 1.6, "first_layer_to_nearest_ceramic_atom": {"Cu–N": {"least_angstrom": 1.96, "mean_angstrom": 2.2, "film_atoms": 15, "film_atoms_near_the_least": 12, "near_means_within_angstrom": 0.35}, "Cu–Si": {"least_angstrom": 2.28, "mean_angstrom": 2.54, "film_atoms": 15, "film_atoms_near_the_least": 12, "near_means_within_angstrom": 0.35}}, "in_the_top_angstrom_of_a_cell_of_the_bare_face": "4 N and 3 Si", "area_angstrom2": 103.8, "film_principal_strains": [0.0652, 0.0249], "angle_as_laid_between_film_shortest_in_plane_bond_and_face_shortest_repeat_degrees": 0.0, "k_mesh": [3, 2, 1], "electron_barrier_with_HSE06_edges_eV": 3.94, "ceramic_HSE06_gap_on_its_mesh_eV": 6.14, "barrier_range_over_the_middle_atoms_eV": 0.39, "barrier_definition": "The bulk's HSE06 conduction edge, lined up on the electrostatic potential at the slab's middle atoms, less the slab's r²SCAN+rVV10 Fermi level. The range is the span of those atoms' line-ups. That span is between single sites of a thin, relaxed slab, and isn't the mean's error. In 173 test designs the innermost atoms alone moved the mean by at most about 0.25 eV.", "bulk_HSE06_and_r2SCAN_edges_seconds_on_16_CPUs": 224, "crystals": ["Si₃N₄ is indexed in P31c, with a = 7.742 Å, c = 5.614 Å, as DFT relaxed it. It started from the Materials Project's entry mp-2245, which PET-MAD relaxed first."], "structure_relaxed_by_PET_MAD": {"cell_angstrom": [[-3.871, 6.705, 0.0], [-11.613, -6.705, 0.0], [0.0, 0.0, 28.11]], "elements": ["N", "N", "N", "N", "N", "N", "Si", "Si", "Si", "Si", "Si", "Si", "N", "N", "N", "N", "Si", "Si", "Si", "Si", "Si", "Si", "N", "N", "N", "N", "N", "N", "N", "N", "N", "N", "N", "N", "Si", "Si", "Si", "Si", "Si", "Si", "N", "N", "N", "N", "Si", "Si", "Si", "Si", "Si", "Si", "N", "N", "N", "N", "N", "N", "N", "N", "N", "N", "N", "N", "Si", "Si", "Si", "Si", "Si", "Si", "N", "N", "N", "N", "Si", "Si", "Si", "Si", "Si", "Si", "N", "N", "N", "N", "N", "N", "N", "N", "N", "N", "N", "N", "Si", "Si", "Si", "Si", "Si", "Si", "N", "N", "N", "N", "Si", "Si", "Si", "Si", "Si", "Si", "N", "N", "N", "N", "N", "N", "Cu", "Cu", "Cu", "Cu", "Cu", "Cu", "Cu", "Cu", "Cu", "Cu", "Cu", "Cu", "Cu", "Cu", "Cu", "Cu", "Cu", "Cu", "Cu", "Cu", "Cu", "Cu", "Cu", "Cu", "Cu", "Cu", "Cu", "Cu", "Cu", "Cu", "Cu", "Cu", "Cu", "Cu", "Cu", "Cu", "Cu", "Cu", "Cu", "Cu", "Cu", "Cu", "Cu", "Cu", "Cu", "Cu", "Cu", "Cu", "Cu", "Cu", "Cu", "Cu", "Cu", "Cu", "Cu", "Cu", "Cu", "Cu", "Cu", "Cu"], "positions_angstrom": [[-5.569, 2.568, 6.002], [-9.44, -4.137, 6.002], [-2.764, 0.285, 5.84], [-10.506, 0.285, 5.84], [-2.72, 3.748, 5.825], [-6.591, -2.956, 5.825], [-1.308, 0.948, 6.092], [-9.05, 0.948, 6.092], [-4.232, 3.606, 6.315], [-8.103, -3.099, 6.315], [-6.131, 0.968, 6.135], [-10.002, -5.737, 6.135], [-11.434, -6.125, 5.5], [-7.563, 0.58, 5.5], [-3.931, -2.194, 6.773], [-11.673, -2.194, 6.773], [-5.474, -2.934, 7.065], [-13.216, -2.934, 7.065], [-3.62, -0.48, 7.026], [-11.362, -0.48, 7.026], [-6.5, 3.534, 7.199], [-10.371, -3.171, 7.199], [-5.12, 4.563, 7.389], [-8.992, -2.142, 7.389], [-8.894, 2.123, 7.353], [-12.765, -4.582, 7.353], [-5.298, 0.027, 7.271], [-13.04, 0.027, 7.271], [-6.613, 2.628, 8.675], [-10.484, -4.077, 8.675], [-6.037, -2.318, 8.635], [-13.779, -2.318, 8.635], [-2.866, -0.332, 8.647], [-10.608, -0.332, 8.647], [-8.056, 1.694, 8.775], [-11.927, -5.011, 8.775], [-6.098, -0.595, 8.722], [-13.84, -0.595, 8.722], [-5.188, 5.599, 8.76], [-9.059, -1.106, 8.76], [-15.472, -0.001, 8.706], [-7.729, -0.001, 8.706], [-3.873, 2.236, 9.574], [-7.744, -4.469, 9.574], [-3.649, 0.549, 9.915], [-11.391, 0.549, 9.915], [-2.522, 3.27, 9.915], [-6.393, -3.435, 9.915], [-5.442, 2.886, 9.915], [-9.313, -3.819, 9.915], [-1.242, 2.114, 10.137], [-8.985, 2.114, 10.137], [-5.29, 0.019, 10.137], [-13.032, 0.019, 10.137], [-5.081, 4.572, 10.137], [-8.952, -2.133, 10.137], [-6.047, 2.313, 11.444], [-9.908, -4.394, 11.444], [-2.859, 0.317, 11.445], [-10.594, 0.321, 11.444], [-2.714, 4.069, 11.448], [-6.589, -2.631, 11.46], [-1.32, 1.11, 11.562], [-9.062, 1.129, 11.576], [-4.182, 4.995, 11.57], [-8.055, -1.702, 11.576], [-6.12, 0.579, 11.57], [-13.858, 0.579, 11.56], [-0.001, -0.008, 11.56], [-7.75, 0.002, 11.581], [-7.749, 4.481, 12.438], [-11.597, -2.241, 12.414], [-5.449, -2.885, 12.754], [-13.166, -2.919, 12.71], [-3.672, -0.53, 12.726], [-11.398, -0.543, 12.715], [-6.394, 3.44, 12.722], [-10.24, -3.27, 12.726], [-5.117, 4.601, 12.957], [-8.972, -2.103, 12.975], [-8.933, 2.134, 12.959], [-12.806, -4.603, 12.95], [-5.32, -0.025, 12.966], [-13.045, -0.03, 12.943], [-6.545, 2.572, 14.225], [-10.421, -4.184, 14.201], [-6.106, -2.301, 14.285], [-13.815, -2.343, 14.205], [-2.82, -0.209, 14.209], [-10.555, -0.213, 14.2], [-8.049, 1.71, 14.413], [-11.902, -5.058, 14.375], [-6.106, -0.558, 14.451], [-13.851, -0.63, 14.371], [-5.221, 5.595, 14.395], [-9.078, -1.112, 14.423], [-3.861, 6.66, 14.455], [-7.744, -0.001, 14.532], [-3.799, 2.337, 15.266], [-11.692, 2.224, 15.437], [-3.608, 0.627, 15.49], [-11.422, 0.466, 15.524], [-2.36, 3.295, 15.541], [-6.398, -3.431, 15.576], [-5.413, 2.954, 15.479], [-9.45, -3.791, 15.566], [-1.09, 2.156, 15.805], [-8.992, 2.132, 15.749], [-5.231, 0.095, 15.788], [-12.954, -0.256, 15.772], [-5.294, 4.624, 15.789], [-9.251, -2.099, 15.795], [-16.093, -1.16, 17.379], [-13.902, 0.413, 17.36], [-11.4, 1.574, 17.591], [-8.997, 3.096, 17.509], [-18.244, -2.666, 17.339], [-14.849, -3.294, 17.664], [-12.796, -1.87, 17.224], [-10.272, -0.754, 17.286], [-8.204, 0.735, 17.235], [-17.457, -5.149, 17.251], [-17.478, 1.016, 17.288], [-15.127, 2.552, 17.259], [-12.76, 3.863, 17.661], [-10.45, 5.062, 17.444], [-19.679, -0.481, 17.458], [-17.905, -0.691, 19.085], [-15.644, 0.678, 19.072], [-13.362, 2.025, 19.122], [-10.92, 3.375, 19.183], [-8.578, 4.668, 19.201], [-16.673, -2.971, 19.195], [-14.332, -1.473, 19.141], [-12.006, -0.248, 19.102], [-9.667, 1.1, 19.171], [-7.292, 2.395, 19.095], [-15.395, -5.228, 19.083], [-12.996, -3.784, 19.103], [-10.822, -2.459, 19.104], [-8.371, -1.019, 19.122], [-6.109, 0.138, 19.165], [-16.132, -1.126, 20.83], [-13.809, 0.215, 20.83], [-11.487, 1.556, 20.83], [-9.164, 2.897, 20.83], [-18.455, -2.467, 20.83], [-14.842, -3.361, 20.83], [-12.519, -2.02, 20.83], [-10.196, -0.679, 20.83], [-7.874, 0.662, 20.83], [-17.164, -4.702, 20.83], [-17.422, 1.109, 20.83], [-15.1, 2.45, 20.83], [-12.777, 3.791, 20.83], [-10.454, 5.132, 20.83], [-19.745, -0.232, 20.83], [-17.939, -0.679, 22.61], [-15.616, 0.662, 22.61], [-13.293, 2.003, 22.61], [-10.971, 3.344, 22.61], [-8.648, 4.685, 22.61], [-16.648, -2.914, 22.61], [-14.326, -1.573, 22.61], [-12.003, -0.232, 22.61], [-9.68, 1.109, 22.61], [-7.358, 2.45, 22.61], [-15.358, -5.149, 22.61], [-13.035, -3.808, 22.61], [-10.713, -2.467, 22.61], [-8.39, -1.126, 22.61], [-6.067, 0.215, 22.61]]}, "structure_relaxed_by_DFT": {"cell_angstrom": [[-3.871, 6.705, 0.0], [-11.613, -6.705, 0.0], [0.0, 0.0, 28.11]], "elements": ["N", "N", "N", "N", "N", "N", "Si", "Si", "Si", "Si", "Si", "Si", "N", "N", "N", "N", "Si", "Si", "Si", "Si", "Si", "Si", "N", "N", "N", "N", "N", "N", "N", "N", "N", "N", "N", "N", "Si", "Si", "Si", "Si", "Si", "Si", "N", "N", "N", "N", "Si", "Si", "Si", "Si", "Si", "Si", "N", "N", "N", "N", "N", "N", "N", "N", "N", "N", "N", "N", "Si", "Si", "Si", "Si", "Si", "Si", "N", "N", "N", "N", "Si", "Si", "Si", "Si", "Si", "Si", "N", "N", "N", "N", "N", "N", "N", "N", "N", "N", "N", "N", "Si", "Si", "Si", "Si", "Si", "Si", "N", "N", "N", "N", "Si", "Si", "Si", "Si", "Si", "Si", "N", "N", "N", "N", "N", "N", "Cu", "Cu", "Cu", "Cu", "Cu", "Cu", "Cu", "Cu", "Cu", "Cu", "Cu", "Cu", "Cu", "Cu", "Cu", "Cu", "Cu", "Cu", "Cu", "Cu", "Cu", "Cu", "Cu", "Cu", "Cu", "Cu", "Cu", "Cu", "Cu", "Cu", "Cu", "Cu", "Cu", "Cu", "Cu", "Cu", "Cu", "Cu", "Cu", "Cu", "Cu", "Cu", "Cu", "Cu", "Cu", "Cu", "Cu", "Cu", "Cu", "Cu", "Cu", "Cu", "Cu", "Cu", "Cu", "Cu", "Cu", "Cu", "Cu", "Cu"], "positions_angstrom": [[-5.569, 2.568, 6.002], [-9.44, -4.137, 6.002], [-2.764, 0.285, 5.84], [-10.506, 0.285, 5.84], [-2.72, 3.748, 5.825], [-6.591, -2.956, 5.825], [-1.308, 0.948, 6.092], [-9.05, 0.948, 6.092], [-4.232, 3.606, 6.315], [-8.103, -3.099, 6.315], [-6.131, 0.968, 6.135], [-10.002, -5.737, 6.135], [-11.434, -6.125, 5.5], [-7.563, 0.58, 5.5], [-3.931, -2.194, 6.773], [-11.673, -2.194, 6.773], [-5.474, -2.934, 7.065], [-13.216, -2.934, 7.065], [-3.62, -0.48, 7.026], [-11.362, -0.48, 7.026], [-6.5, 3.534, 7.199], [-10.371, -3.171, 7.199], [-5.12, 4.563, 7.389], [-8.992, -2.142, 7.389], [-8.894, 2.123, 7.353], [-12.765, -4.582, 7.353], [-5.298, 0.027, 7.271], [-13.04, 0.027, 7.271], [-6.613, 2.628, 8.675], [-10.484, -4.077, 8.675], [-6.037, -2.318, 8.635], [-13.779, -2.318, 8.635], [-2.866, -0.332, 8.647], [-10.608, -0.332, 8.647], [-8.056, 1.694, 8.775], [-11.927, -5.011, 8.775], [-6.098, -0.595, 8.722], [-13.84, -0.595, 8.722], [-5.188, 5.599, 8.76], [-9.059, -1.106, 8.76], [-15.472, -0.001, 8.706], [-7.729, -0.001, 8.706], [-3.873, 2.236, 9.574], [-7.744, -4.469, 9.574], [-3.649, 0.549, 9.915], [-11.391, 0.549, 9.915], [-2.522, 3.27, 9.915], [-6.393, -3.435, 9.915], [-5.442, 2.886, 9.915], [-9.313, -3.819, 9.915], [-1.242, 2.114, 10.137], [-8.985, 2.114, 10.137], [-5.29, 0.019, 10.137], [-13.032, 0.019, 10.137], [-5.081, 4.572, 10.137], [-8.952, -2.133, 10.137], [-6.05, 2.311, 11.441], [-9.912, -4.397, 11.439], [-2.853, 0.311, 11.438], [-10.592, 0.318, 11.442], [-2.71, 4.074, 11.443], [-6.586, -2.627, 11.453], [-1.318, 1.111, 11.556], [-9.063, 1.13, 11.572], [-4.181, 4.994, 11.566], [-8.056, -1.704, 11.57], [-6.117, 0.577, 11.566], [-13.852, 0.576, 11.561], [0.002, -0.008, 11.56], [-7.748, 0.002, 11.58], [-7.747, 4.476, 12.438], [-11.596, -2.242, 12.418], [-5.449, -2.887, 12.744], [-13.166, -2.918, 12.705], [-3.665, -0.534, 12.715], [-11.39, -0.544, 12.718], [-6.391, 3.436, 12.718], [-10.237, -3.272, 12.718], [-5.111, 4.592, 12.954], [-8.964, -2.113, 12.967], [-8.942, 2.132, 12.958], [-12.808, -4.601, 12.941], [-5.309, -0.024, 12.958], [-13.034, -0.022, 12.946], [-6.545, 2.568, 14.215], [-10.412, -4.194, 14.181], [-6.105, -2.301, 14.264], [-13.813, -2.338, 14.195], [-2.805, -0.215, 14.191], [-10.542, -0.235, 14.2], [-8.045, 1.711, 14.404], [-11.898, -5.056, 14.359], [-6.095, -0.558, 14.438], [-13.841, -0.631, 14.368], [-5.212, 5.592, 14.383], [-9.064, -1.126, 14.416], [-3.853, 6.659, 14.449], [-7.734, -0.001, 14.527], [-3.793, 2.335, 15.159], [-11.675, 2.19, 15.415], [-3.602, 0.637, 15.461], [-11.389, 0.424, 15.562], [-2.368, 3.297, 15.538], [-6.402, -3.434, 15.559], [-5.402, 2.941, 15.468], [-9.437, -3.822, 15.556], [-1.08, 2.164, 15.782], [-8.961, 2.156, 15.75], [-5.214, 0.083, 15.765], [-12.944, -0.286, 15.778], [-5.301, 4.624, 15.782], [-9.188, -2.132, 15.767], [-16.096, -1.143, 17.345], [-13.915, 0.405, 17.336], [-11.421, 1.625, 17.589], [-9.012, 3.083, 17.501], [-18.29, -2.586, 17.316], [-14.875, -3.274, 17.639], [-12.785, -1.873, 17.212], [-10.254, -0.682, 17.341], [-8.12, 0.751, 17.252], [-17.37, -5.024, 17.329], [-17.491, 1.028, 17.257], [-15.137, 2.56, 17.218], [-12.821, 3.889, 17.63], [-10.48, 5.052, 17.392], [-19.724, -0.442, 17.444], [-17.92, -0.669, 19.035], [-15.666, 0.698, 19.03], [-13.395, 2.041, 19.079], [-10.948, 3.406, 19.148], [-8.609, 4.692, 19.158], [-16.7, -2.957, 19.133], [-14.347, -1.447, 19.097], [-12.037, -0.22, 19.068], [-9.673, 1.125, 19.129], [-7.323, 2.427, 19.077], [-15.411, -5.2, 19.056], [-13.015, -3.767, 19.052], [-10.858, -2.432, 19.065], [-8.393, -1.013, 19.088], [-6.156, 0.144, 19.1], [-16.155, -1.107, 20.767], [-13.833, 0.234, 20.767], [-11.51, 1.575, 20.767], [-9.187, 2.916, 20.767], [-18.478, -2.448, 20.767], [-14.865, -3.342, 20.767], [-12.542, -2.001, 20.767], [-10.22, -0.66, 20.767], [-7.897, 0.681, 20.767], [-17.188, -4.683, 20.767], [-17.446, 1.128, 20.767], [-15.123, 2.469, 20.767], [-12.8, 3.81, 20.767], [-10.478, 5.151, 20.767], [-19.768, -0.213, 20.767], [-17.962, -0.66, 22.548], [-15.639, 0.681, 22.548], [-13.317, 2.022, 22.548], [-10.994, 3.363, 22.548], [-8.671, 4.704, 22.548], [-16.672, -2.895, 22.548], [-14.349, -1.554, 22.548], [-12.026, -0.213, 22.548], [-9.704, 1.128, 22.548], [-7.381, 2.469, 22.548], [-15.381, -5.13, 22.548], [-13.058, -3.789, 22.548], [-10.736, -2.448, 22.548], [-8.413, -1.107, 22.548], [-6.091, 0.234, 22.548]]}, "notes_on_the_results": {"warnings": ["The ceramic's top, from which the height is taken, is at its highest N, and 0.21 Å above the bare face's. Of the atoms in its outer 1 Å, 8 of 10 N have risen by 0.18 to 1.40 Å, 6 of 6 Si have risen by 0.46 to 0.56 Å and 1 of 10 N has sunk by 0.16 Å. The rest have kept their heights within 0.1 Å.", "Relaxed from where they part, the two sides would give 2.30 J/m². The work to part is less, since a side lies lower when it's relaxed as it was first made.", "In every placing that PET-MAD tried, some atom left its layer, so this interface is not abrupt."]}, "run_times": ["search of a film's placings with PET-MAD (172 atoms): 179 s on 16 vCPUs (Intel Xeon).", "r²SCAN+rVV10 relaxation of a slab, 5 runs (60 to 172 atoms): 55 to 658 s each on 16 vCPUs (AMD EPYC, Intel Xeon).", "r²SCAN+rVV10 levels of a slab (172 atoms): 151 s on 16 vCPUs (AMD EPYC)."]}